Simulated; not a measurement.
{"formula": "Ag2AuGaF6", "space_group": "C2/m", "property": "elastic stiffness", "method": {"name": "r²SCAN, from the stresses under strains of about 1% with the atoms relaxed, at 0 K", "program": "dft", "known_error": "In our tests of r²SCAN on semiconductors and insulators without moments, the bulk modulus was typically 6% from the measured one (167 crystals), and the shear modulus 4%, mostly too high (57)."}, "notes": ["The constants are the independent ones, in Voigt's notation, with x along a and y in the plane of a and b.", "The first three moduli are a polycrystal's, as Hill's means of Reuss's and Voigt's bounds, and they give the sound speeds and the Debye temperature. The hydrostatic bulk modulus is a single crystal's, in the limit of zero pressure. The minimum conductivity is Cahill's estimate of what vibrations alone would carry in the same solid fully disordered, at high temperature, and isn't the crystal's.", "An elastically stable crystal can still have unstable vibrations.", "The values leave out spin–orbit coupling.", "The remaining notes are on the crystal's structure and ground state.", "r²SCAN puts Cu's and Ag's filled d levels too high, so such a compound's gap is typically 1 to 2 eV too narrow, and can close."], "caution": "Some of these results are doubtful; see the notes after them.", "values": {"bulk_modulus_GPa": 55.9, "shear_modulus_GPa": 17.6, "young_modulus_GPa": 47.8, "poisson_ratio": 0.36, "elastically_stable": true, "elastic_constants_GPa": {"C11": 137, "C12": 32.1, "C13": 55.8, "C22": 64.2, "C23": 44.1, "C33": 85.1, "C44": 15.4, "C55": 29.1, "C66": 11.3, "C15": 37.8, "C25": 0.8, "C35": 8.1, "C46": -5.8}, "density_g_per_cm3": 7.08, "hydrostatic_bulk_modulus_GPa": 50.7, "bulk_modulus_bounds_GPa": [50.7, 61.1], "shear_modulus_bounds_GPa": [13.8, 21.4], "universal_anisotropy_index": 3.0, "bulk_over_shear_modulus": 3.17, "young_moduli_along_x_y_z_GPa": [61.4, 40.1, 44.9], "linear_compressibilities_along_x_y_z_per_TPa": [6.06, 10.4, 3.23], "longitudinal_sound_speed_km_per_s": 3.35, "transverse_sound_speed_km_per_s": 1.58, "mean_sound_speed_km_per_s": 1.77, "debye_temperature_K": 219, "minimum_lattice_thermal_conductivity_W_per_m_K": 0.62}, "structure": {"cell": {"a": 6.992, "b": 8.442, "c": 5.07, "beta": 110.9}, "sites": [["Ag", "4g", 0, 0.1729, 0], ["Au", "2c", 0, 0, 0.5], ["Ga", "2d", 0, 0.5, 0.5], ["F", "4i", 0.3069, 0, 0.6992], ["F", "8j", 0.1534, 0.3425, 0.7432]], "relaxed_in": "r²SCAN", "starting_structure": "a calculated one from the Alexandria database"}, "ground_state": {"method": "r²SCAN", "program": "dft", "energy_above_hull_meV_per_atom": 42, "magnetic_order": "none"}, "notes_on_the_results": {"notes": ["The crystal is so anisotropic that its polycrystal's shear modulus, and what follows from that, is only a rough guide."]}, "run_times": {"this_property": ["r²SCAN relaxation in a fixed cell for the elastic constants, 9 runs (10 atoms, 144 k-points): from 8 s (2 steps) to 34 s (5 steps) on 16 vCPUs (AMD EPYC), summing to 2.1 min."]}}